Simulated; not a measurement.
{"formula": "Sr2Ag4Al3", "space_group": "Fmmm", "property": "electric field gradients and quadrupole couplings", "method": {"name": "r²SCAN", "program": "dft", "known_error": "In our tests on 74 crystals, 83 quadrupole couplings of various elements lay typically 10% from the measured ones, and within 25% four times in five, though small ones can be far off."}, "notes": ["The gradients are for atoms at rest. Vzz is the tensor's principal value of largest size. A coupling is the size of eQVzz/h, for the isotope's tabulated quadrupole moment Q (Stone, IAEA, INDC(NDS)-0833, 2021). A site's number counts its element's sites in the structure's order."], "caution": "Some of these results are doubtful; see the notes after them.", "structure": {"cell": {"a": 5.523, "b": 9.929, "c": 14.149}, "sites": [["Sr", "8i", 0, 0, 0.3601], ["Ag", "16m", 0, 0.1797, 0.1628], ["Al", "4a", 0, 0, 0], ["Al", "8e", 0.25, 0.25, 0]], "relaxed_in": "r²SCAN", "starting_structure": "a calculated one from the Alexandria database"}, "values": {"sites": {"Sr": {"Vzz_1e21_V_per_m2": 1.84, "asymmetry": 0.49, "isotope": "87Sr", "quadrupole_coupling_size_MHz": 13.6, "highest_NQR_line_MHz": 2.22}, "Ag": {"Vzz_1e21_V_per_m2": -5.54, "asymmetry": 0.86}, "Al1": {"Vzz_1e21_V_per_m2": -1.26, "asymmetry": 0.01, "Vzz_axis": "along a", "isotope": "27Al", "quadrupole_coupling_size_MHz": 4.48, "highest_NQR_line_MHz": 1.34}, "Al2": {"Vzz_1e21_V_per_m2": 0.62, "asymmetry": 0.85, "Vzz_axis": "at 47° to its shortest bond (to Al)", "isotope": "27Al", "quadrupole_coupling_size_MHz": 2.2, "highest_NQR_line_MHz": 0.598}}}, "ground_state": {"method": "r²SCAN", "program": "dft", "energy_above_hull_meV_per_atom": 78, "magnetic_order": "none"}, "notes_on_the_results": {"notes": ["By Löwdin's projections, Al1's p orbital along the axis of Vzz holds 0.82 electrons, and the two across it 0.78 each on average; Al2's p orbital along the axis of Vzz holds 0.71 electrons, and the two across it 0.86 each on average. These counts move charge from anions to cations, so they compare only between sites with like neighbours, and to about 0.03 electron. In our tests an imbalance of under 0.2 electron followed the gradient poorly.", "At Sr and Ag, a coarser mesh of k-points may change the gradient by up to a quarter, or by 0.04 × 10²¹ V/m² where it is small.", "Where the asymmetry is near 1, Vzz's sign and axis say little."]}, "run_times": {"this_property": ["r²SCAN single point with electric field gradients, 2 runs (9 atoms): 11 s (1,152 k-points) and 21 s (2,592 k-points) on 16 vCPUs (AMD EPYC).", "r²SCAN single point (9 atoms, 480 k-points): 37 s on 4 vCPUs (AMD EPYC).", "Together these used 11 vCPU-minutes."]}}